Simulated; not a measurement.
{"formula": "PON", "space_group": "Cc", "property": "band gap", "method": {"name": "HSE06, without phonons or spin–orbit coupling, but for the values that name the coupling", "program": "dft"}, "notes": ["Coordinates of k are in the reciprocal axes of the conventional cell."], "structure": {"cell": {"a": 13.091, "b": 4.761, "c": 8.366, "beta": 127.1}, "sites": [["P", "4a", 0, 0.0542, 0], ["P", "4a", 0.1648, 0.2301, 0.4216], ["P", "4a", 0.3358, 0.2571, 0.0776], ["O", "4a", 0.1024, 0.1751, 0.5358], ["O", "4a", 0.2148, 0.4576, 0.9992], ["O", "4a", 0.3859, 0.3584, 0.9549], ["N", "4a", 0.0589, 0.2383, 0.1901], ["N", "4a", 0.2839, 0.0443, 0.5039], ["N", "4a", 0.4456, 0.2821, 0.3043]], "relaxed_in": "r²SCAN", "starting_structure": "a calculated one from the Alexandria database"}, "values": {"band_gap_eV": 6.84, "gap_type": "indirect", "valence_top_at": "zone-boundary point k = (1, 0, 0)", "conduction_bottom_at": "Γ", "least_direct_gap_eV": 6.97, "least_direct_gap_at": "Γ", "band_gap_with_spin_orbit_eV": 6.84}, "ground_state": {"method": "r²SCAN", "program": "dft", "energy_above_hull_meV_per_atom": 24, "band_gap_eV": 5.79, "magnetic_order": "none"}, "notes_on_the_results": {"notes": ["Spin–orbit coupling doesn't change the gap in r²SCAN on this structure, and so is taken not to change HSE06's.", "The remaining notes are on the crystal's structure and ground state.", "The crystal lies 24 meV per atom above another structure of this formula, one from the Materials Project in space group I2_12_12_1."], "on_the_method": {"known_error": "In our tests on 19 crystals other than halides to which it gave over 6 eV, HSE06 missed the measured gap, mostly an edge of absorption, by 0.65 eV on average, and was usually too narrow."}}, "run_times": {"this_property": ["HSE06 single point with band energies (18 atoms, 30 k-points, bands at 5 k-points): 17 s on 16 vCPUs (AMD EPYC).", "r²SCAN+SOC single point with band energies (18 atoms, 45 k-points, with a search for the band edges over many further k-points): 27 s on 16 vCPUs (AMD EPYC).", "Together these used 12 vCPU-minutes.", "Of these, the runs added for a study of the band edges with spin–orbit coupling (methods run: r²SCAN+SOC) used 7.2 vCPU-minutes.", "A calculation may also rest on runs that weren't added for it."]}}